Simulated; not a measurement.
{"formula": "SiSe2", "space_group": "P2_1/c", "property": "Seebeck coefficient against doping and temperature", "of": {"carriers": "holes"}, "method": {"name": "Boltzmann equation at a constant relaxation time, on r²SCAN's bands with spin–orbit coupling and without rVV10", "program": "The DFT code and BoltzTraP2 26.3.1", "known_error": "In our only tests with gaps over 1 eV in r²SCAN, on three oxides and TiCoSb, whose gaps reach 2.2 eV, it fell short of all 14 measured coefficients, typically by a third. Our checks add no k-points between the lines that a note describes, so a value can occasionally be off by several times what they show, above all where many bands cross near an edge, as in a supercell."}, "notes": ["Each mass is that of one parabolic band with as many holes and the same conductivity or Seebeck coefficient.", "The values without an axis are for grains of all orientations side by side. In so low a symmetry the axes are the conductivity's principal ones, which are found anew at each doping and temperature.", "While one sign of carrier conducts, the coefficient depends on how the relaxation time changes with energy, and not on its length. The second set of values has scattering in proportion to the density of states, which in doped crystals missed measurements by more, nearly always falling short, and sometimes had the wrong sign.", "Doping only moves the Fermi level in the static crystal's bands, which is crude at 10²¹ per cm³. Phonon drag and polarons are left out, and whether the crystal can be so doped or so heated isn't calculated.", "The remaining notes are on the crystal's structure and ground state.", "The gap in r²SCAN+rVV10 is typically 20 to 30% too narrow, by our tests."], "caution": "Some of these results are doubtful; see the notes after them.", "values": {"net_doping_per_cm3": [1e+18, 1e+19, 1e+20, 1e+21], "seebeck_coefficient_microvolt_per_K": {"300 K": [718, 520, 322, 129], "600 K": [776, 577, 379, 181], "900 K": [807, 609, 410, 212]}, "seebeck_coefficient_with_scattering_by_density_of_states_microvolt_per_K": {"300 K": [683, 485, 289, 108], "600 K": [766, 567, 370, 180], "900 K": [806, 608, 410, 215]}, "seebeck_coefficient_by_axis_microvolt_per_K": {"best conducting": {"300 K": [722, 523, 325, 132], "600 K": [776, 578, 380, 181], "900 K": [804, 605, 407, 207]}, "second": {"300 K": [711, 513, 316, 127], "600 K": [779, 580, 382, 187], "900 K": [null, null, null, null]}, "third": {"300 K": [721, 523, 325, 126], "600 K": [770, 572, 373, 174], "900 K": [802, 604, 406, 207]}}, "conductivity_over_relaxation_time_1e18_per_ohm_m_s": {"300 K": [0.0057, 0.057, 0.57, 5.1], "600 K": [0.0043, 0.043, 0.43, 3.9], "900 K": [0.0036, 0.036, 0.35, 3.3]}, "conductivity_over_relaxation_time_by_axis_1e18_per_ohm_m_s": {"best conducting": {"300 K": [0.0078, 0.078, 0.77, 7.0], "600 K": [0.006, 0.06, 0.59, 5.5], "900 K": [0.0049, 0.049, 0.49, 4.5]}, "second": {"300 K": [0.0054, 0.054, 0.53, 4.6], "600 K": [0.004, 0.04, 0.39, 3.6], "900 K": [null, null, null, null]}, "third": {"300 K": [0.0041, 0.041, 0.4, 3.7], "600 K": [0.003, 0.03, 0.3, 2.7], "900 K": [0.0024, 0.024, 0.24, 2.2]}}, "fermi_level_below_the_valence_band_top_eV": {"300 K": [-0.16, -0.1, -0.04, 0.04], "600 K": [-0.37, -0.25, -0.13, 0.01], "900 K": [-0.59, -0.41, -0.23, -0.04]}, "conductivity_mass_in_electron_masses": {"300 K": [4.9, 4.9, 5.0, 5.6], "600 K": [6.5, 6.5, 6.6, 7.2], "900 K": [7.9, 7.9, 8.0, 8.5]}, "seebeck_mass_in_electron_masses": {"300 K": [5.7, 5.7, 5.6, 5.0], "600 K": [4.4, 4.4, 4.4, 4.1], "900 K": [3.8, 3.8, 3.8, 3.6]}, "highest_power_factor_over_relaxation_time_1e10_W_per_m_K2_s": {"300 K": 9.4, "600 K": 13, "900 K": 15}, "doping_at_that_power_factor_per_cm3": {"300 K": 5e+20, "600 K": 9e+20, "900 K": 1e+21}, "seebeck_coefficient_at_that_power_factor_microvolt_per_K": {"300 K": 180, "600 K": 188, "900 K": 212}, "gap_of_these_bands_eV": 2.66}, "structure": {"cell": {"a": 6.302, "b": 16.984, "c": 6.173, "beta": 100.23}, "sites": [["Si", "4e", 0.1231, 0.0644, 0.1221], ["Si", "4e", 0.3649, 0.1951, 0.3578], ["Se", "4e", 0.0084, 0.0488, 0.7524], ["Se", "4e", -0.0024, 0.6809, 0.2584], ["Se", "4e", 0.4929, 0.1918, 0.7288], ["Se", "4e", 0.4856, 0.0778, 0.2434]], "relaxed_in": "r²SCAN+rVV10", "starting_structure": "a calculated one from the Materials Cloud three-dimensional crystals database, as copied in the data set Massive Atomic Diversity"}, "ground_state": {"method": "r²SCAN+rVV10", "program": "dft", "energy_above_hull_meV_per_atom": 0, "magnetic_order": "none"}, "notes_on_the_results": {"notes": ["The bands have a gap of 2.66 eV, against a gap of 2.67 eV without spin–orbit coupling.", "The sums count the calculated bands' states within 1.2 eV of the band edges, with BoltzTraP2's limit on the Fermi function's argument (fd._FD_XMAX) set to 60. For the second set, our script finds the mean squared velocity at each energy in bins of 0.005 meV, on up to eight randomly shifted k-meshes.", "BoltzTraP2 interpolated the bands from 675 k-points that symmetry leaves distinct, and misses further points near the edges by about 2 meV. The crystal's lattice planes lie up to 17.0 Å apart, so each k-point near a band edge was put on a line of 16 across the zone, at right angles to those planes. As a check, the sums were repeated with lines of half as many, and with a Fourier series that is smoother from one line to the next, each time with other random shifts. That changes the given tables of Seebeck coefficients and conductivities by 5% or less, with a coefficient's size taken as at least 86 μV/K and at most 500. Any that it changes by over 5%, or doesn't give, is null, as is an axis's coefficient wherever its conductivity is. So is any mass or power factor that rests on one, or itself changes by over 10%, or whose best doping isn't settled.", "The highest power factor is sought among the dopings of 10¹⁷ to 10²¹ per cm³ that give the coefficient the carriers' own sign, and leave the Fermi level within 0.5 eV of the gap. At 900 K it is still rising at one of those limits."]}, "run_times": {"this_property": ["r²SCAN single point, 2 runs (24 atoms): 21 s (16 k-points) and 58 s (64 k-points) on 4 vCPUs (Intel Xeon 6975P-C).", "r²SCAN single point with band energies, 3 runs (24 atoms, 16 k-points): from 25 s (bands at 12 k-points) to 80 s (bands at 30 k-points) on 4 vCPUs, summing to 2.8 min.", "r²SCAN+SOC single point with band energies, 3 runs (24 atoms, 16 k-points): from 46 s (bands at 28 k-points) to 2.4 min (bands at 116 k-points) on 16 vCPUs (AMD EPYC), summing to 4.2 min.", "r²SCAN+SOC single point with band energies, 4 runs (24 atoms, 16 k-points): from 6.5 min (bands at 133 k-points) to 7.3 min (bands at 132 k-points) on 16 vCPUs (Intel Xeon), summing to 28 min.", "BoltzTraP2, band interpolation and Boltzmann transport, 3 runs (24 atoms, 24 bands): from 17 s (357 irreducible k-points) to 40 s (675 irreducible k-points) on 4 vCPUs (Intel Xeon), summing to 92 s.", "Together these used 8.9 vCPU-hours."]}}